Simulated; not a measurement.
{"material": "NiAl on 4H-SiC(0001)", "family": "contacts to silicon carbide", "design": {"semiconductor": "4H-SiC", "face": "(0001)", "contact": "NiAl"}, "name": "NiAl on 4H-SiC(0001)", "semiconductor": "4H-SiC", "semiconductor_face": "(0001)", "contact": "NiAl", "contact_structure": "CsCl type", "contact_space_group": "Pm-3m", "spin": "none, so any magnetic order is left out", "terminating_element": null, "segregated_element": null, "method": "Periodic cells of alternating semiconductor and contact, each with two interfaces and its own orientation of the contact, which takes the strain. The learned potential PET-MAD chose each cell's endings and arrangement. Our DFT code then relaxed all but the semiconductor's middle in r²SCAN (PAW, 480 eV). A barrier joins r²SCAN's Fermi level to the bulk's HSE06 band edges through the electrostatic potential in that middle, with spin–orbit coupling in the valence edge. It is the named face's, and the interface energy is the mean of that face's and the opposite one's. The interface energy is against the bulk semiconductor and the strained contact, whose strain energy is the learned potential's, at the chemical potentials given, which are in the middle of any range that is left free, and against the pure element for any added atoms. That with no reservoir has each cell at the potentials that favour it least, of those that the two crystals allow. A relaxation has settled once its forces are under 0.12 eV/Å and the next step promises under 0.03 eV, or once they are under 0.35 eV/Å and two steps have gained under 0.03 eV.", "check_against_measurements": {"summary": "This method failed its comparison with measurements on such contacts. Against 8 published barriers of cleanly laid or reacted contacts on bare 6H-SiC, it was 0.39 eV off (root mean square), and 0.18 eV too high on average. Seven more, on oxygen-covered 3C-SiC, were 0.71 eV too low. Over all 15, the difference between two contacts was 0.51 eV off, which is worse than the 0.41 eV of predicting none, and had the right sign in only 12 of 23 pairs that differ by 0.2 eV or more. Most compounds, and interface energies, are unchecked. The calculated gaps are 0.11 to 0.14 eV under the measured ones in Hara's thesis (Kyoto University). So these values are this method's, and aren't known to be a real contact's.", "properties": {}}, "notes": ["on this polar face the barrier is rough, as the potential's slope in the semiconductor's middle is followed in a straight line to the face", "every interface is clean and at 0 K; the search lets the outer 3 to 4 Å of each crystal mix, which for a reactive metal can take up most or all of the contact, as that may be only 11 Å thick", "the search is short and can miss the lowest arrangement, and the barriers have no image lowering or band bending", "the k-mesh is shifted to leave out the zone's centre, so states at a band's very edge aren't sampled; a negative barrier means that the Fermi level lies in the band, and its size is rough", "VASP supplied the band edges' small steps from the k-mesh to the true extrema, and the spin–orbit shift", "the search could add or remove outer atoms, so the element that meets the contact needn't be the one that usually ends this face"], "electron_barrier_eV": 1.27, "hole_barrier_eV": 1.87, "hse06_band_gap_eV": 3.14, "interface_energy_J_per_m2": 2.13, "interface_energy_with_no_reservoir_J_per_m2": 2.78, "values_are": "means over the cells", "cells_without_a_result": 0, "barrier_standard_error_eV": 0.19, "barrier_standard_error_is": "from the 0.27 eV by which such a contact's cells usually scatter", "chemical_potentials_against_the_elements_eV": {"Si": -0.36, "C": -0.36, "Ni": -0.68, "Al": -0.68}, "cells": [{"contact_face": "(111)", "contact_strains_percent": [0.5, 0.5], "area_angstrom2": 57.4, "formula": "C63Al28Ni32Si70", "electron_barrier_eV": 1.19, "hole_barrier_eV": 1.95, "interface_energy_J_per_m2": 2.35, "rough_electron_barrier_at_the_opposite_face_eV": 1.48, "k_mesh": [4, 4, 1], "largest_force_eV_per_angstrom": 0.047, "relaxation_settled": true, "thickest_mixed_layer_angstrom": 0.0, "contact_atoms": 60, "contact_atoms_over_3.6_angstrom_from_the_semiconductors": 37, "structure_from_the_learned_potential": {"lattice_angstrom": [[-1.538, 7.991, 0.0], [-6.152, -5.327, 0.0], [-1.53, 0.898, 37.214]], "species": ["Al", "Al", "Al", "Al", "Ni", "Ni", "Ni", "Ni", "Al", "Al", "Al", "Al", "Ni", "Ni", "Ni", "Ni", "Si", "Si", "Si", "Si", "Si", "Si", "Si", "C", "C", "C", "C", "C", "C", "C", "Si", "Si", "Si", "Si", "Si", "Si", "Si", "C", "C", "C", "C", "C", "C", "C", "Si", "Si", "Si", "Si", "Si", "Si", "Si", "C", "C", "C", "C", "C", "C", "C", "Si", "Si", "Si", "Si", "Si", "Si", "Si", "C", "C", "C", "C", "C", "C", "C", "Si", "Si", "Si", "Si", "Si", "Si", "Si", "C", "C", "C", "C", "C", "C", "C", "Si", "Si", "Si", "Si", "Si", "Si", "Si", "C", "C", "C", "C", "C", "C", "C", "Si", "Si", "Si", "Si", "Si", "Si", "Si", "C", "C", "C", "C", "C", "C", "C", "Si", "Si", "Si", "Si", "Si", "Si", "Si", "C", "C", "C", "C", "C", "C", "C", "Si", "Si", "Si", "Si", "Si", "Si", "Si", "C", "C", "C", "C", "C", "C", "C", "Si", "Si", "Si", "Si", "Si", "Si", "Si", "Ni", "Ni", "Ni", "Ni", "Al", "Al", "Al", "Al", "Ni", "Ni", "Ni", "Ni", "Al", "Al", "Al", "Al", "Ni", "Ni", "Ni", "Ni", "Al", "Al", "Al", "Al", "Ni", "Ni", "Ni", "Ni", "Al", "Al", "Al", "Al", "Ni", "Ni", "Ni", "Ni", "Al", "Al", "Al", "Al", "Ni", "Ni", "Ni", "Ni"], "cartesian_positions_angstrom": [[-3.846, 5.771, -16.101], [-6.157, -0.895, -16.1], [-6.919, 3.1, -16.1], [-3.077, 1.772, -16.113], [-2.254, 3.967, -15.271], [-1.589, -0.04, -15.274], [-5.389, 1.386, -15.276], [-4.616, -2.67, -15.22], [-4.003, -0.361, -14.452], [-4.462, 3.639, -14.45], [-0.767, 2.035, -14.447], [-1.538, 6.214, -14.42], [-2.574, -2.036, -13.661], [-6.626, 3.236, -13.659], [-6.183, -1.217, -13.658], [-3.078, 1.772, -13.625], [-4.614, -2.669, -12.603], [-1.776, 3.134, -12.308], [-4.906, 2.222, -12.309], [-2.555, -0.037, -12.31], [-2.754, 5.277, -12.118], [-6.27, 0.299, -12.118], [-1.749, 7.744, -12.116], [-4.615, -2.666, -10.576], [-1.542, 2.695, -10.437], [-4.643, 2.641, -10.438], [-3.047, -0.018, -10.437], [-6.172, 0.002, -10.284], [-3.065, 5.34, -10.284], [-7.685, 2.644, -10.284], [-4.599, -0.906, -9.844], [-4.636, 4.43, -9.845], [-6.148, -3.53, -9.843], [-3.077, 1.773, -9.826], [-1.538, 4.432, -9.683], [-6.149, 1.778, -9.683], [-1.545, -0.888, -9.683], [-4.601, -0.903, -7.921], [-6.147, -3.535, -7.921], [-4.632, 4.433, -7.922], [-3.077, 1.773, -7.918], [-1.542, 4.431, -7.825], [-6.146, 1.775, -7.825], [-1.543, -0.885, -7.825], [-1.534, 0.905, -7.254], [-3.095, 3.543, -7.253], [-4.6, 0.873, -7.253], [-6.157, 3.562, -7.247], [-6.139, -1.778, -7.247], [-3.083, -1.789, -7.246], [-1.538, 6.213, -7.208], [-1.534, 0.898, -5.356], [-3.085, 3.548, -5.355], [-6.146, -1.776, -5.352], [-1.538, 6.215, -5.33], [-3.078, -1.781, -5.351], [-4.606, 0.88, -5.355], [-6.154, 3.556, -5.352], [-6.15, -3.549, -4.722], [-1.54, 4.434, -4.725], [-4.612, -0.892, -4.722], [-6.146, 1.776, -4.725], [-1.54, -0.884, -4.725], [-3.076, 1.775, -4.725], [-4.617, 4.438, -4.722], [-6.152, -3.552, -2.836], [-1.538, 4.44, -2.836], [-4.614, -0.888, -2.836], [-6.152, 1.776, -2.836], [-1.538, -0.888, -2.836], [-3.076, 1.776, -2.836], [-4.614, 4.44, -2.836], [-4.614, -2.664, -2.205], [-6.152, 0.0, -2.205], [-3.076, 0.0, -2.205], [-4.614, 2.664, -2.205], [0.0, 0.0, -2.205], [-1.538, 2.664, -2.205], [-3.076, 5.327, -2.205], [-4.614, -2.664, -0.312], [-6.152, 0.0, -0.312], [-3.076, 0.0, -0.312], [-4.614, 2.664, -0.312], [0.0, 0.0, -0.312], [-1.538, 2.664, -0.312], [-3.076, 5.327, -0.312], [-6.152, -3.552, 0.312], [-1.538, 4.44, 0.312], [-4.614, -0.888, 0.312], [-6.152, 1.776, 0.312], [-1.538, -0.888, 0.312], [-3.076, 1.776, 0.312], [-4.614, 4.44, 0.312], [-6.152, -3.552, 2.199], [-1.538, 4.44, 2.199], [-4.614, -0.888, 2.199], [-6.152, 1.776, 2.199], [-1.538, -0.888, 2.199], [-3.076, 1.776, 2.199], [-4.614, 4.44, 2.199], [-1.538, 0.888, 2.83], [-3.076, 3.552, 2.83], [-6.152, -1.776, 2.83], [-1.538, 6.215, 2.83], [-3.076, -1.776, 2.83], [-4.614, 0.888, 2.83], [-6.152, 3.552, 2.83], [-1.536, 0.882, 4.732], [-3.074, 3.547, 4.726], [-6.151, -1.774, 4.732], [-1.545, 6.22, 4.732], [-3.069, -1.77, 4.732], [-4.619, 0.891, 4.726], [-6.147, 3.557, 4.726], [-6.15, -3.556, 5.343], [-1.543, 4.443, 5.343], [-4.609, -0.883, 5.343], [-6.161, 1.782, 5.342], [-1.538, -0.887, 5.374], [-3.075, 1.766, 5.342], [-4.604, 4.446, 5.342], [-3.075, 1.757, 7.234], [-4.595, 4.45, 7.235], [-6.168, 1.787, 7.234], [-4.608, -0.881, 7.236], [-1.545, 4.442, 7.236], [-6.148, -3.557, 7.236], [-1.536, -0.886, 7.307], [-4.613, 2.665, 7.81], [-4.611, -2.659, 7.837], [-6.154, 0.0, 7.837], [-1.535, 2.662, 7.838], [-6.15, -5.311, 7.915], [-3.088, -0.006, 7.914], [-3.062, 5.321, 7.915], [-4.615, 2.664, 9.683], [-4.611, -2.664, 9.704], [-1.542, 2.664, 9.705], [-6.153, 0.004, 9.704], [-3.108, -0.024, 9.884], [-6.162, -5.288, 9.885], [-3.041, 5.317, 9.885], [-6.097, 1.752, 10.313], [-3.083, 1.838, 10.314], [-4.664, 4.403, 10.315], [-4.706, -0.933, 10.473], [-6.145, -3.447, 10.474], [-1.454, 4.384, 10.476], [-1.541, -0.885, 10.503], [-3.542, 4.959, 12.108], [-3.15, 0.605, 12.118], [-7.121, 2.44, 12.116], [-6.146, -1.774, 12.228], [-5.504, 0.534, 12.796], [-2.314, 2.957, 12.797], [-4.471, -3.481, 12.798], [-1.532, -0.886, 13.088], [-4.608, 2.666, 13.642], [-3.893, -1.304, 13.678], [-0.719, 1.366, 13.68], [-1.526, 5.274, 13.682], [-3.824, 4.878, 14.516], [-3.084, 0.881, 14.521], [-6.915, 2.239, 14.519], [-6.146, -1.774, 14.584], [-1.53, -0.886, 15.462], [-4.574, -3.523, 15.322], [-2.294, 3.069, 15.322], [-5.416, 0.461, 15.323], [-0.751, 1.338, 16.164], [-3.847, -1.321, 16.163], [-1.535, 5.318, 16.164], [-4.607, 2.667, 16.129], [-3.834, 4.882, 16.992], [-6.911, 2.229, 16.992], [-3.075, 0.89, 16.992], [-6.144, -1.773, 17.022], [-1.532, -0.884, 17.857], [-4.602, -3.546, 17.807], [-2.301, 3.106, 17.808], [-5.381, 0.451, 17.807], [-4.606, 2.668, 18.619], [-1.525, 5.324, 18.65], [-3.847, -1.33, 18.65], [-0.759, 1.344, 18.65], [-3.83, 4.883, 19.478], [-6.914, 2.234, 19.476], [-3.078, 0.887, 19.477], [-6.146, -1.771, 19.489], [-5.404, 0.452, 20.269], [-2.289, 3.085, 20.272], [-4.59, -3.525, 20.27], [-1.531, -0.884, 20.304]]}, "structure_relaxed_in_r2scan": {"lattice_angstrom": [[-1.538, 7.991, 0.0], [-6.152, -5.327, 0.0], [-1.554, 0.889, 37.215]], "species": ["Al", "Al", "Al", "Al", "Ni", "Ni", "Ni", "Ni", "Al", "Al", "Al", "Al", "Ni", "Ni", "Ni", "Ni", "Si", "Si", "Si", "Si", "Si", "Si", "Si", "C", "C", "C", "C", "C", "C", "C", "Si", "Si", "Si", "Si", "Si", "Si", "Si", "C", "C", "C", "C", "C", "C", "C", "Si", "Si", "Si", "Si", "Si", "Si", "Si", "C", "C", "C", "C", "C", "C", "C", "Si", "Si", "Si", "Si", "Si", "Si", "Si", "C", "C", "C", "C", "C", "C", "C", "Si", "Si", "Si", "Si", "Si", "Si", "Si", "C", "C", "C", "C", "C", "C", "C", "Si", "Si", "Si", "Si", "Si", "Si", "Si", "C", "C", "C", "C", "C", "C", "C", "Si", "Si", "Si", "Si", "Si", "Si", "Si", "C", "C", "C", "C", "C", "C", "C", "Si", "Si", "Si", "Si", "Si", "Si", "Si", "C", "C", "C", "C", "C", "C", "C", "Si", "Si", "Si", "Si", "Si", "Si", "Si", "C", "C", "C", "C", "C", "C", "C", "Si", "Si", "Si", "Si", "Si", "Si", "Si", "Ni", "Ni", "Ni", "Ni", "Al", "Al", "Al", "Al", "Ni", "Ni", "Ni", "Ni", "Al", "Al", "Al", "Al", "Ni", "Ni", "Ni", "Ni", "Al", "Al", "Al", "Al", "Ni", "Ni", "Ni", "Ni", "Al", "Al", "Al", "Al", "Ni", "Ni", "Ni", "Ni", "Al", "Al", "Al", "Al", "Ni", "Ni", "Ni", "Ni"], "cartesian_positions_angstrom": [[-3.829, 5.76, -16.075], [-6.136, -0.866, -16.073], [-6.924, 3.104, -16.075], [-3.058, 1.778, -16.12], [-2.206, 3.936, -15.291], [-1.644, -0.057, -15.275], [-5.366, 1.452, -15.29], [-4.618, -2.663, -15.194], [-4.025, -0.324, -14.442], [-4.419, 3.65, -14.445], [-0.769, 1.998, -14.43], [-1.528, 6.221, -14.453], [-2.654, -2.035, -13.627], [-6.583, 3.278, -13.632], [-6.158, -1.271, -13.629], [-3.068, 1.772, -13.622], [-4.631, -2.679, -12.547], [-1.762, 3.128, -12.301], [-4.901, 2.23, -12.307], [-2.558, -0.056, -12.309], [-2.789, 5.267, -12.129], [-6.244, 0.288, -12.128], [-1.743, 7.773, -12.124], [-4.618, -2.668, -10.552], [-1.546, 2.694, -10.432], [-4.641, 2.64, -10.435], [-3.048, -0.016, -10.437], [-6.178, 0.004, -10.289], [-3.064, 5.341, -10.289], [-7.687, 2.641, -10.286], [-4.601, -0.903, -9.838], [-4.636, 4.429, -9.837], [-6.152, -3.534, -9.833], [-3.078, 1.772, -9.823], [-1.541, 4.431, -9.686], [-6.148, 1.779, -9.687], [-1.548, -0.887, -9.686], [-4.605, -0.9, -7.914], [-6.15, -3.538, -7.912], [-4.63, 4.435, -7.914], [-3.077, 1.774, -7.911], [-1.541, 4.433, -7.826], [-6.148, 1.776, -7.827], [-1.544, -0.885, -7.826], [-1.537, 0.902, -7.253], [-3.093, 3.545, -7.254], [-4.603, 0.876, -7.254], [-6.158, 3.562, -7.247], [-6.142, -1.778, -7.247], [-3.085, -1.786, -7.247], [-1.54, 6.214, -7.214], [-1.537, 0.897, -5.354], [-3.086, 3.548, -5.354], [-6.147, -1.776, -5.35], [-1.539, 6.215, -5.332], [-3.08, -1.781, -5.35], [-4.608, 0.88, -5.354], [-6.156, 3.556, -5.35], [-6.152, -3.549, -4.724], [-1.541, 4.435, -4.727], [-4.613, -0.891, -4.724], [-6.149, 1.775, -4.727], [-1.541, -0.885, -4.727], [-3.077, 1.775, -4.726], [-4.618, 4.438, -4.724], [-6.152, -3.552, -2.836], [-1.538, 4.44, -2.836], [-4.614, -0.888, -2.836], [-6.152, 1.776, -2.836], [-1.538, -0.888, -2.836], [-3.076, 1.776, -2.836], [-4.614, 4.44, -2.836], [-4.614, -2.664, -2.205], [-6.152, 0.0, -2.205], [-3.076, 0.0, -2.205], [-4.614, 2.664, -2.205], [0.0, 0.0, -2.205], [-1.538, 2.664, -2.205], [-3.076, 5.327, -2.205], [-4.614, -2.664, -0.312], [-6.152, 0.0, -0.312], [-3.076, 0.0, -0.312], [-4.614, 2.664, -0.312], [0.0, 0.0, -0.312], [-1.538, 2.664, -0.312], [-3.076, 5.327, -0.312], [-6.152, -3.552, 0.312], [-1.538, 4.44, 0.312], [-4.614, -0.888, 0.312], [-6.152, 1.776, 0.312], [-1.538, -0.888, 0.312], [-3.076, 1.776, 0.312], [-4.614, 4.44, 0.312], [-6.152, -3.552, 2.199], [-1.538, 4.44, 2.199], [-4.614, -0.888, 2.199], [-6.152, 1.776, 2.199], [-1.538, -0.888, 2.199], [-3.076, 1.776, 2.199], [-4.614, 4.44, 2.199], [-1.538, 0.888, 2.83], [-3.076, 3.552, 2.83], [-6.152, -1.776, 2.83], [-1.538, 6.215, 2.83], [-3.076, -1.776, 2.83], [-4.614, 0.888, 2.83], [-6.152, 3.552, 2.83], [-1.535, 0.882, 4.728], [-3.074, 3.546, 4.722], [-6.151, -1.776, 4.728], [-1.542, 6.216, 4.727], [-3.071, -1.772, 4.728], [-4.619, 0.889, 4.722], [-6.147, 3.555, 4.723], [-6.148, -3.556, 5.344], [-1.541, 4.44, 5.344], [-4.611, -0.885, 5.344], [-6.159, 1.78, 5.344], [-1.536, -0.888, 5.367], [-3.075, 1.766, 5.342], [-4.604, 4.444, 5.342], [-3.075, 1.76, 7.228], [-4.598, 4.447, 7.229], [-6.163, 1.784, 7.232], [-4.611, -0.884, 7.23], [-1.54, 4.438, 7.232], [-6.146, -3.556, 7.232], [-1.536, -0.889, 7.286], [-4.611, 2.664, 7.826], [-4.609, -2.66, 7.842], [-6.154, -0.001, 7.845], [-1.535, 2.659, 7.843], [-6.149, -5.313, 7.904], [-3.087, -0.008, 7.899], [-3.061, 5.318, 7.901], [-4.611, 2.664, 9.698], [-4.602, -2.657, 9.712], [-1.537, 2.653, 9.712], [-6.158, 0.004, 9.716], [-3.103, -0.024, 9.842], [-6.156, -5.29, 9.854], [-3.039, 5.315, 9.849], [-6.099, 1.752, 10.338], [-3.078, 1.827, 10.335], [-4.657, 4.41, 10.334], [-4.692, -0.919, 10.472], [-6.136, -3.458, 10.474], [-1.467, 4.382, 10.473], [-1.539, -0.886, 10.477], [-3.593, 4.923, 12.189], [-3.152, 0.688, 12.208], [-7.057, 2.407, 12.199], [-6.142, -1.774, 12.223], [-5.495, 0.549, 12.807], [-2.314, 2.959, 12.811], [-4.458, -3.489, 12.809], [-1.534, -0.884, 13.067], [-4.599, 2.675, 13.672], [-3.915, -1.276, 13.671], [-0.684, 1.374, 13.668], [-1.526, 5.25, 13.673], [-3.83, 4.896, 14.555], [-3.068, 0.885, 14.566], [-6.927, 2.227, 14.559], [-6.145, -1.774, 14.604], [-1.536, -0.882, 15.478], [-4.593, -3.52, 15.308], [-2.279, 3.087, 15.319], [-5.412, 0.451, 15.306], [-0.749, 1.336, 16.169], [-3.853, -1.315, 16.17], [-1.542, 5.317, 16.169], [-4.612, 2.668, 16.127], [-3.87, 4.888, 17.019], [-6.914, 2.195, 17.016], [-3.069, 0.916, 17.019], [-6.154, -1.778, 17.053], [-1.538, -0.881, 17.864], [-4.624, -3.562, 17.808], [-2.31, 3.122, 17.816], [-5.373, 0.444, 17.813], [-4.614, 2.662, 18.589], [-1.51, 5.333, 18.666], [-3.857, -1.364, 18.662], [-0.785, 1.361, 18.679], [-3.832, 4.875, 19.486], [-6.92, 2.238, 19.482], [-3.092, 0.886, 19.49], [-6.145, -1.771, 19.511], [-5.407, 0.446, 20.291], [-2.274, 3.105, 20.3], [-4.599, -3.525, 20.279], [-1.545, -0.884, 20.299]]}}, {"contact_face": "(100)", "contact_strains_percent": [-6.0, -7.0], "area_angstrom2": 57.4, "formula": "C63Al39Ni33Si63", "electron_barrier_eV": 1.34, "hole_barrier_eV": 1.8, "interface_energy_J_per_m2": 1.91, "rough_electron_barrier_at_the_opposite_face_eV": 2.33, "k_mesh": [6, 4, 1], "largest_force_eV_per_angstrom": 0.044, "relaxation_settled": true, "thickest_mixed_layer_angstrom": 0.0, "contact_atoms": 72, "contact_atoms_over_3.6_angstrom_from_the_semiconductors": 56, "structure_from_the_learned_potential": {"lattice_angstrom": [[0.0, 5.327, 0.0], [-10.765, -2.664, 0.0], [0.982, 1.513, 37.948]], "species": ["Al", "Al", "Al", "Al", "Al", "Al", "Al", "Al", "Ni", "Ni", "Ni", "Ni", "Ni", "Ni", "Ni", "Ni", "Al", "Al", "Al", "Al", "Al", "Al", "Al", "C", "C", "C", "C", "C", "C", "C", "Si", "Si", "Si", "Si", "Si", "Si", "Si", "C", "C", "C", "C", "C", "C", "C", "Si", "Si", "Si", "Si", "Si", "Si", "Si", "C", "C", "C", "C", "C", "C", "C", "Si", "Si", "Si", "Si", "Si", "Si", "Si", "C", "C", "C", "C", "C", "C", "C", "Si", "Si", "Si", "Si", "Si", "Si", "Si", "C", "C", "C", "C", "C", "C", "C", "Si", "Si", "Si", "Si", "Si", "Si", "Si", "C", "C", "C", "C", "C", "C", "C", "Si", "Si", "Si", "Si", "Si", "Si", "Si", "C", "C", "C", "C", "C", "C", "C", "Si", "Si", "Si", "Si", "Si", "Si", "Si", "C", "C", "C", "C", "C", "C", "C", "Si", "Si", "Si", "Si", "Si", "Si", "Si", "C", "C", "C", "C", "C", "C", "C", "Si", "Si", "Si", "Si", "Si", "Si", "Si", "Ni", "Al", "Al", "Al", "Al", "Al", "Al", "Al", "Al", "Ni", "Ni", "Ni", "Ni", "Ni", "Ni", "Ni", "Ni", "Al", "Al", "Al", "Al", "Al", "Al", "Al", "Al", "Ni", "Ni", "Ni", "Ni", "Ni", "Ni", "Ni", "Ni", "Al", "Al", "Al", "Al", "Al", "Al", "Al", "Al", "Ni", "Ni", "Ni", "Ni", "Ni", "Ni", "Ni", "Ni"], "cartesian_positions_angstrom": [[-4.621, 2.687, -15.588], [-1.912, 2.688, -15.526], [-7.33, 2.686, -15.524], [-4.621, 0.02, -15.498], [-1.92, 0.022, -15.487], [-7.322, 0.022, -15.484], [-10.002, 0.025, -15.445], [-10.001, 2.687, -15.445], [-3.291, 1.398, -13.994], [-5.949, 1.397, -13.993], [-3.294, 3.97, -13.984], [-5.948, -1.359, -13.984], [-0.617, 1.36, -13.869], [-8.626, 1.36, -13.866], [-0.612, 4.016, -13.869], [-8.631, -1.313, -13.868], [-4.621, 2.658, -12.405], [-7.394, 2.693, -12.362], [-1.847, 2.693, -12.361], [-9.765, 0.035, -12.32], [-10.241, 2.699, -12.322], [-6.733, 0.032, -12.318], [-2.5, 0.033, -12.322], [-4.616, 2.654, -10.408], [-6.198, 0.002, -10.397], [-3.033, 0.002, -10.398], [-1.554, 2.66, -10.374], [-7.678, 2.66, -10.373], [-9.268, -0.004, -10.368], [-10.73, 2.66, -10.368], [-4.615, -0.882, -9.856], [-3.082, 1.772, -9.781], [-6.15, 1.772, -9.781], [-1.514, 4.431, -9.771], [-7.718, -0.897, -9.77], [-0.021, 1.765, -9.76], [-9.211, 1.765, -9.76], [-4.615, -0.885, -7.918], [-3.082, 1.772, -7.877], [-6.148, 1.773, -7.877], [-7.699, -0.89, -7.87], [-1.53, 4.437, -7.869], [-0.009, 1.772, -7.86], [-9.221, 1.772, -7.86], [-3.081, 3.553, -7.265], [-6.147, 3.553, -7.264], [-4.614, 0.881, -7.257], [-1.545, 0.885, -7.243], [-7.684, 0.885, -7.243], [-9.231, -1.779, -7.24], [-10.762, 0.885, -7.24], [-1.54, 0.887, -5.345], [-9.228, -1.777, -5.342], [-10.764, 0.887, -5.343], [-6.148, 3.552, -5.357], [-7.686, 0.887, -5.345], [-3.078, 3.552, -5.357], [-4.613, 0.884, -5.353], [-10.766, -0.89, -4.727], [-7.686, -0.89, -4.73], [-9.226, 1.774, -4.727], [-4.613, -0.889, -4.732], [-6.148, 1.776, -4.732], [-1.54, 4.438, -4.73], [-3.078, 1.776, -4.732], [-10.765, -0.888, -2.836], [-7.69, -0.888, -2.836], [-9.227, 1.776, -2.836], [-4.614, -0.888, -2.836], [-6.152, 1.776, -2.836], [-1.538, 4.44, -2.836], [-3.076, 1.776, -2.836], [-9.227, 0.0, -2.205], [-6.152, 0.0, -2.205], [-7.69, 2.664, -2.205], [-3.076, 0.0, -2.205], [-4.614, 2.664, -2.205], [0.0, 0.0, -2.205], [-1.538, 2.664, -2.205], [-9.227, 0.0, -0.312], [-6.152, 0.0, -0.312], [-7.69, 2.664, -0.312], [-3.076, 0.0, -0.312], [-4.614, 2.664, -0.312], [0.0, 0.0, -0.312], [-1.538, 2.664, -0.312], [-10.765, -0.888, 0.312], [-7.69, -0.888, 0.312], [-9.227, 1.776, 0.312], [-4.614, -0.888, 0.312], [-6.152, 1.776, 0.312], [-1.538, 4.44, 0.312], [-3.076, 1.776, 0.312], [-10.765, -0.888, 2.199], [-7.69, -0.888, 2.199], [-9.227, 1.776, 2.199], [-4.614, -0.888, 2.199], [-6.152, 1.776, 2.199], [-1.538, 4.44, 2.199], [-3.076, 1.776, 2.199], [-1.538, 0.888, 2.83], [-9.227, -1.776, 2.83], [-10.765, 0.888, 2.83], [-6.152, 3.552, 2.83], [-7.69, 0.888, 2.83], [-3.076, 3.552, 2.83], [-4.614, 0.888, 2.83], [-1.537, 0.888, 4.729], [-9.228, -1.773, 4.729], [-10.766, 0.889, 4.728], [-6.151, 3.555, 4.729], [-7.689, 0.891, 4.727], [-3.074, 3.552, 4.729], [-4.611, 0.889, 4.727], [-10.768, -0.886, 5.35], [-7.69, -0.883, 5.345], [-9.23, 1.777, 5.343], [-4.61, -0.886, 5.349], [-6.148, 1.777, 5.342], [-1.538, 4.44, 5.354], [-3.074, 1.776, 5.353], [-6.147, 1.777, 7.236], [-9.23, 1.776, 7.237], [-4.608, -0.886, 7.244], [-3.076, 1.774, 7.247], [-1.535, 4.438, 7.248], [-0.004, 1.778, 7.245], [-7.688, -0.881, 7.244], [-7.689, 2.663, 7.838], [-6.139, 0.002, 7.864], [-9.239, 0.002, 7.865], [-4.608, 2.668, 7.87], [-0.004, 5.332, 7.872], [-3.069, -0.001, 7.885], [-1.544, 2.663, 7.886], [-7.692, 2.659, 9.708], [-4.612, 2.662, 9.77], [-0.003, 5.327, 9.773], [-3.062, -0.008, 9.784], [-6.129, -0.001, 9.784], [-1.554, 2.656, 9.786], [-9.253, 0.0, 9.787], [-7.69, -0.861, 10.322], [-6.128, 1.772, 10.372], [-9.251, 1.774, 10.377], [-3.089, 1.759, 10.445], [-1.528, 4.423, 10.447], [-4.58, -0.91, 10.457], [-0.036, 1.755, 10.46], [-7.682, 2.778, 11.749], [-3.69, 4.206, 12.938], [-0.893, 1.542, 12.941], [-3.592, 1.557, 12.945], [-0.996, 4.221, 12.949], [-6.31, -1.135, 13.046], [-9.036, -1.137, 13.057], [-6.282, 1.504, 13.09], [-9.072, 1.502, 13.095], [-2.283, 2.88, 14.495], [-2.309, 0.219, 14.495], [-4.944, 0.205, 14.542], [-10.409, 0.204, 14.546], [-4.932, 2.869, 14.567], [-10.421, -2.458, 14.57], [-7.672, 2.856, 14.577], [-7.672, 0.188, 14.605], [-9.029, 1.538, 16.132], [-3.62, 4.206, 16.138], [-0.97, 4.203, 16.135], [-6.317, 1.538, 16.137], [-3.621, 1.539, 16.141], [-0.971, 1.542, 16.137], [-6.316, -1.137, 16.135], [-9.031, -1.137, 16.133], [-7.674, 2.866, 17.724], [-10.375, -2.46, 17.686], [-2.297, 0.205, 17.729], [-4.978, 0.203, 17.714], [-7.674, 0.201, 17.677], [-10.374, 0.206, 17.698], [-2.291, 2.873, 17.728], [-4.976, 2.87, 17.7], [-6.34, 1.533, 19.288], [-9.024, 1.534, 19.281], [-0.934, 4.202, 19.307], [-3.642, 4.199, 19.315], [-6.338, -1.126, 19.297], [-9.021, -1.125, 19.28], [-0.931, 1.537, 19.298], [-3.642, 1.539, 19.304], [-7.699, 2.864, 20.882], [-10.34, -2.456, 20.898], [-2.273, 0.216, 20.872], [-5.009, 0.215, 20.874], [-7.699, 0.207, 20.898], [-10.338, 0.201, 20.894], [-2.272, 2.856, 20.875], [-5.008, 2.856, 20.88]]}, "structure_relaxed_in_r2scan": {"lattice_angstrom": [[0.0, 5.327, 0.0], [-10.765, -2.664, 0.0], [0.982, 1.512, 38.013]], "species": ["Al", "Al", "Al", "Al", "Al", "Al", "Al", "Al", "Ni", "Ni", "Ni", "Ni", "Ni", "Ni", "Ni", "Ni", "Al", "Al", "Al", "Al", "Al", "Al", "Al", "C", "C", "C", "C", "C", "C", "C", "Si", "Si", "Si", "Si", "Si", "Si", "Si", "C", "C", "C", "C", "C", "C", "C", "Si", "Si", "Si", "Si", "Si", "Si", "Si", "C", "C", "C", "C", "C", "C", "C", "Si", "Si", "Si", "Si", "Si", "Si", "Si", "C", "C", "C", "C", "C", "C", "C", "Si", "Si", "Si", "Si", "Si", "Si", "Si", "C", "C", "C", "C", "C", "C", "C", "Si", "Si", "Si", "Si", "Si", "Si", "Si", "C", "C", "C", "C", "C", "C", "C", "Si", "Si", "Si", "Si", "Si", "Si", "Si", "C", "C", "C", "C", "C", "C", "C", "Si", "Si", "Si", "Si", "Si", "Si", "Si", "C", "C", "C", "C", "C", "C", "C", "Si", "Si", "Si", "Si", "Si", "Si", "Si", "C", "C", "C", "C", "C", "C", "C", "Si", "Si", "Si", "Si", "Si", "Si", "Si", "Ni", "Al", "Al", "Al", "Al", "Al", "Al", "Al", "Al", "Ni", "Ni", "Ni", "Ni", "Ni", "Ni", "Ni", "Ni", "Al", "Al", "Al", "Al", "Al", "Al", "Al", "Al", "Ni", "Ni", "Ni", "Ni", "Ni", "Ni", "Ni", "Ni", "Al", "Al", "Al", "Al", "Al", "Al", "Al", "Al", "Ni", "Ni", "Ni", "Ni", "Ni", "Ni", "Ni", "Ni"], "cartesian_positions_angstrom": [[-4.618, 2.69, -15.616], [-1.912, 2.695, -15.545], [-7.333, 2.688, -15.542], [-4.618, 0.025, -15.519], [-1.922, 0.025, -15.502], [-7.322, 0.03, -15.498], [-9.999, 0.033, -15.47], [-10.004, 2.69, -15.468], [-3.296, 1.409, -13.996], [-5.94, 1.411, -13.999], [-3.302, 3.965, -13.984], [-5.939, -1.362, -13.99], [-0.609, 1.371, -13.898], [-8.63, 1.369, -13.89], [-0.616, 4.018, -13.887], [-8.629, -1.308, -13.895], [-4.618, 2.651, -12.367], [-7.421, 2.693, -12.34], [-1.82, 2.69, -12.338], [-9.737, 0.037, -12.309], [-10.266, 2.699, -12.312], [-6.714, 0.036, -12.301], [-2.52, 0.032, -12.3], [-4.614, 2.65, -10.392], [-6.194, -0.002, -10.388], [-3.035, -0.002, -10.386], [-1.552, 2.658, -10.364], [-7.677, 2.66, -10.364], [-9.263, -0.002, -10.365], [-10.731, 2.661, -10.365], [-4.614, -0.887, -9.835], [-3.078, 1.769, -9.766], [-6.15, 1.77, -9.767], [-1.514, 4.43, -9.757], [-7.716, -0.897, -9.757], [-0.016, 1.766, -9.75], [-9.212, 1.767, -9.75], [-4.615, -0.884, -7.91], [-3.08, 1.772, -7.871], [-6.149, 1.772, -7.871], [-7.7, -0.889, -7.866], [-1.529, 4.438, -7.866], [-0.007, 1.772, -7.858], [-9.222, 1.772, -7.859], [-3.08, 3.553, -7.26], [-6.149, 3.553, -7.26], [-4.614, 0.883, -7.253], [-1.543, 0.886, -7.24], [-7.686, 0.886, -7.24], [-9.231, -1.779, -7.237], [-10.763, 0.884, -7.237], [-1.54, 0.887, -5.344], [-9.229, -1.777, -5.342], [-10.765, 0.887, -5.342], [-6.15, 3.552, -5.355], [-7.688, 0.887, -5.344], [-3.079, 3.552, -5.355], [-4.614, 0.884, -5.352], [-10.767, -0.889, -4.726], [-7.688, -0.889, -4.729], [-9.227, 1.775, -4.726], [-4.614, -0.889, -4.73], [-6.15, 1.775, -4.731], [-1.54, 4.438, -4.729], [-3.078, 1.775, -4.731], [-10.765, -0.888, -2.836], [-7.69, -0.888, -2.836], [-9.227, 1.776, -2.836], [-4.614, -0.888, -2.836], [-6.152, 1.776, -2.836], [-1.538, 4.44, -2.836], [-3.076, 1.776, -2.836], [-9.227, 0.0, -2.205], [-6.152, 0.0, -2.205], [-7.69, 2.664, -2.205], [-3.076, 0.0, -2.205], [-4.614, 2.664, -2.205], [0.0, 0.0, -2.205], [-1.538, 2.664, -2.205], [-9.227, 0.0, -0.312], [-6.152, 0.0, -0.312], [-7.69, 2.664, -0.312], [-3.076, 0.0, -0.312], [-4.614, 2.664, -0.312], [0.0, 0.0, -0.312], [-1.538, 2.664, -0.312], [-10.765, -0.888, 0.312], [-7.69, -0.888, 0.312], [-9.227, 1.776, 0.312], [-4.614, -0.888, 0.312], [-6.152, 1.776, 0.312], [-1.538, 4.44, 0.312], [-3.076, 1.776, 0.312], [-10.765, -0.888, 2.199], [-7.69, -0.888, 2.199], [-9.227, 1.776, 2.199], [-4.614, -0.888, 2.199], [-6.152, 1.776, 2.199], [-1.538, 4.44, 2.199], [-3.076, 1.776, 2.199], [-1.538, 0.888, 2.83], [-9.227, -1.776, 2.83], [-10.765, 0.888, 2.83], [-6.152, 3.552, 2.83], [-7.69, 0.888, 2.83], [-3.076, 3.552, 2.83], [-4.614, 0.888, 2.83], [-1.537, 0.886, 4.729], [-9.227, -1.776, 4.731], [-10.765, 0.887, 4.726], [-6.151, 3.552, 4.731], [-7.689, 0.887, 4.724], [-3.075, 3.549, 4.729], [-4.613, 0.886, 4.726], [-10.767, -0.888, 5.347], [-7.689, -0.885, 5.345], [-9.228, 1.772, 5.34], [-4.61, -0.888, 5.348], [-6.149, 1.773, 5.34], [-1.537, 4.436, 5.349], [-3.075, 1.772, 5.349], [-6.15, 1.769, 7.232], [-9.228, 1.769, 7.232], [-4.607, -0.892, 7.242], [-3.078, 1.768, 7.24], [-1.534, 4.432, 7.24], [-0.006, 1.772, 7.242], [-7.689, -0.884, 7.246], [-7.689, 2.658, 7.83], [-6.136, -0.004, 7.866], [-9.243, -0.004, 7.866], [-4.612, 2.659, 7.862], [-0.0, 5.323, 7.864], [-3.065, -0.008, 7.879], [-1.548, 2.656, 7.878], [-7.688, 2.65, 9.702], [-4.615, 2.65, 9.752], [0.003, 5.315, 9.754], [-3.052, -0.022, 9.776], [-6.121, -0.009, 9.795], [-1.561, 2.643, 9.774], [-9.258, -0.008, 9.796], [-7.69, -0.865, 10.315], [-6.127, 1.77, 10.369], [-9.248, 1.771, 10.371], [-3.102, 1.747, 10.435], [-1.508, 4.41, 10.436], [-4.56, -0.93, 10.458], [-0.054, 1.736, 10.458], [-7.682, 2.791, 11.737], [-3.718, 4.224, 12.936], [-0.87, 1.565, 12.932], [-3.566, 1.579, 12.934], [-1.025, 4.245, 12.936], [-6.334, -1.136, 13.087], [-9.017, -1.133, 13.09], [-6.27, 1.523, 13.072], [-9.087, 1.524, 13.076], [-2.269, 2.889, 14.504], [-2.322, 0.229, 14.505], [-4.957, 0.224, 14.56], [-10.396, 0.222, 14.563], [-4.924, 2.875, 14.58], [-10.432, -2.452, 14.576], [-7.675, 2.842, 14.605], [-7.674, 0.213, 14.63], [-9.04, 1.546, 16.156], [-3.618, 4.214, 16.14], [-0.974, 4.211, 16.147], [-6.31, 1.546, 16.16], [-3.614, 1.547, 16.153], [-0.972, 1.548, 16.144], [-6.317, -1.13, 16.139], [-9.035, -1.131, 16.138], [-7.674, 2.873, 17.735], [-10.38, -2.451, 17.709], [-2.301, 0.21, 17.753], [-4.974, 0.205, 17.725], [-7.673, 0.206, 17.696], [-10.378, 0.209, 17.716], [-2.289, 2.879, 17.75], [-4.972, 2.88, 17.712], [-6.336, 1.54, 19.309], [-9.022, 1.539, 19.301], [-0.935, 4.207, 19.329], [-3.644, 4.203, 19.342], [-6.335, -1.122, 19.319], [-9.02, -1.122, 19.302], [-0.933, 1.54, 19.322], [-3.644, 1.544, 19.327], [-7.698, 2.87, 20.907], [-10.34, -2.452, 20.922], [-2.272, 0.22, 20.904], [-5.011, 0.221, 20.917], [-7.697, 0.212, 20.925], [-10.337, 0.206, 20.925], [-2.269, 2.86, 20.907], [-5.01, 2.859, 20.921]]}}], "notes_on_the_results": {"notes": ["the search could add or remove atoms at the chemical potentials given, as if from a reservoir, and the interface energy includes what that gained; had the two crystals been their only source, with pure elements left over, the same cells would give 2.78 J/m², or less if those elements reacted in turn"]}, "run_times": ["structure search with the learned potential PET-MAD, 4 runs (104 to 198 atoms): 644 to 877 s each on 16 vCPUs (AMD EPYC).", "r²SCAN relaxation in our DFT code, 2 runs (193 to 198 atoms): 146 to 177 s each on 16 vCPUs (AMD EPYC).", "r²SCAN single point in our DFT code (193 atoms): 839 s on 16 vCPUs (AMD EPYC).", "r²SCAN single point in our DFT code (198 atoms): 205 s on 16 vCPUs (AMD EPYC)."]}